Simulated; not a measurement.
{"formula": "SrPd4Si", "space_group": "Pmma", "property": "plasma frequency and Fermi velocity", "method": {"name": "r²SCAN", "program": "The DFT code and BoltzTraP2 26.3.1", "known_error": "In our tests on 28 metals, its plasma frequencies missed the measured ones by 13% in the median and were mostly too high, most of all in the magnets Fe and FeSn, at 1.7 and 2.6 times the measured."}, "notes": ["BoltzTraP2 interpolated the bands from 405 irreducible k-points. The sums over the Fermi surface are at 300 K, without spin–orbit coupling. The plasma frequency is Drude's, unscreened. All electrons are taken to have one mean free path λ, which isn't calculated. Correlations that make electrons heavier are left out."], "values": {"plasma_frequency_eV": 3.54, "rms_fermi_velocity_1e5_m_per_s": 5.14, "resistivity_times_mean_free_path_1e-16_ohm_m2": 21.7, "lowest_plasma_frequency_eV": 2.46, "highest_plasma_frequency_eV": 4.22, "resistivity_times_mean_free_path_along_best_axis_1e-16_ohm_m2": 17.2, "resistivity_times_mean_free_path_along_worst_axis_1e-16_ohm_m2": 35.4}, "structure": {"cell": {"a": 7.884, "b": 3.834, "c": 7.151}, "sites": [["Sr", "2e", 0.25, 0, 0.3755], ["Pd", "2a", 0, 0, 0], ["Pd", "2f", 0.25, 0.5, 0.0442], ["Pd", "4j", 0.0697, 0.5, 0.7096], ["Si", "2e", 0.25, 0, 0.8125]], "relaxed_in": "r²SCAN", "starting_structure": "a calculated one from the Alexandria database"}, "ground_state": {"method": "r²SCAN", "program": "dft", "energy_above_hull_meV_per_atom": 112, "magnetic_order": "none"}, "notes_on_the_results": {"notes": ["The plasma frequency is 4.22 eV along b, 3.71 along a and 2.46 along c, with a root mean square of 3.54. On their own k-mesh, these sums have 0.33 states per eV and atom at the Fermi level.", "The resistivity times λ is 17.2 × 10⁻¹⁶ Ω m² along b, 19.2 along a and 35.4 along c, with a harmonic mean of 21.7.", "The remaining notes are on the crystal's structure and ground state.", "Another structure of this formula, one from OQMD in space group Pnma, lies 84 meV per atom below the crystal."]}, "run_times": {"this_property": ["r²SCAN single point with band energies, 5 runs (12 atoms, 216 k-points): from 24 s (bands at 180 k-points) to 28 s (bands at 320 k-points) on 16 vCPUs (Intel Xeon), summing to 2.2 min.", "BoltzTraP2, band interpolation and Boltzmann transport, 3 runs (12 atoms): from 4 s (5 bands, 75 irreducible k-points) to 5 s (6 bands, 405 irreducible k-points) on 4 vCPUs (AMD EPYC), summing to 13 s.", "Together these used 36 vCPU-minutes."]}}